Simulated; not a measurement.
{"material": "amorphous Si₇₅Al₂₅ oxide", "family": "silicate glasses and oxynitrides", "design": {"base": "Si", "second": "Al", "second_percent": 25, "third": null, "third_percent": 0, "fourth": null, "fourth_percent": 0, "nitrogen": 0}, "nominal_atomic_percent": {"Al": 8.7, "O": 65.22, "Si": 26.09}, "method": "One cell of this glass, which learned potentials quenched from the melt and DFT then relaxed. One cell's values scatter about the glass's. Springs kept the hot anions from pairing. So fast a quench leaves more disorder than a real glass has, and the composition may really crystallise or unmix. VASP then calculated the cells in r²SCAN+rVV10 at one k-point, without spin. A cell counts as relaxed if no force is over 0.15 eV/Å. A learned potential proposes how the ions follow a strain or a field, and directions in which it slides are pinned. That can leave one cell's modulus a fifth too high. The moduli are Voigt's averages, an upper bound. Neighbours are counted within 1.32 times the cation's usual distance to its three nearest anions, and their means are over the cations. The mean bond length averages each kind of bond's median. The formation energy is from the elements' crystals and molecules, whose runs had their own cutoff and k-meshes, with no correction. The electrons' responses are plain r²SCAN's. The spectrum is of independent electrons on a finer mesh, with the empty bands raised by HSE06's shift. Tauc's line is fitted where α is 30,000 to 200,000 per cm, and no gap is given where it ends well below the cells' lowest transitions. The index is at 633 nm, from ε∞ in a finite field, with that spectrum's dispersion.", "check_against_measurements": {"summary": "Against measurements on dense films and bulk glasses of oxides and oxynitrides, this method's mean error, and its root-mean-square error in a change, were: density 1% low and 5% (45 cases); Young's modulus 18% low and 21% (29 cases); index 1% high and 3% (34 cases); dielectric constant κ 3% low and 37% (76 cases); Tauc gap 13% low and 23% (31 cases, and 1 with no value). Over amorphous materials of all sorts, they were 1% high and 2% for 50 bond lengths, and 1% high and 13% for 53 coordination numbers. No formation energy or thermal conductivity was compared.", "properties": {"density": {"bar": "met", "least_change_taken_as_resolved": "12%"}, "Young's modulus": {"bar": "missed, with an error in a change of 21% (23% among films), against a bar of 11% and 64% for predicting no change", "least_change_taken_as_resolved": "26%"}, "refractive index": {"bar": "missed, with an error in a change of 4.1% among films, against a bar of 3.5% and 19% for predicting no change", "least_change_taken_as_resolved": "7%"}, "dielectric constant κ": {"bar": "missed, with an error in a change of 37% (45% among films), against a bar of 15% and 90% for predicting no change", "least_change_taken_as_resolved": "45%"}, "Tauc gap": {"bar": "missed, with an error in a change of 23%, against a bar of 9% and 39% for predicting no change", "least_change_taken_as_resolved": "26%"}, "mean bond length": {"bar": "missed, with an error in a change of 2.7% among films, against a bar of 2% and 22% for predicting no change", "least_change_taken_as_resolved": "4%"}, "mean coordination number": {"bar": "missed, with an error in a change of 13% (15% among films), against a bar of 10% and 69% for predicting no change", "least_change_taken_as_resolved": "17%"}}}, "atoms_in_the_cell": {"Al": 10, "O": 67, "Si": 26}, "density_g_per_cm3": 2.386, "youngs_modulus_gpa": 76.762, "mean_coordination": 4.0, "mean_bond_length_angstrom": 1.652, "formation_energy_ev_per_atom": -3.02, "static_dielectric_constant": 4.812, "refractive_index": 1.505, "tauc_gap_ev": 6.816, "bulk_modulus_gpa": 48.787, "shear_modulus_gpa": 31.008, "electronic_dielectric_constant": 2.241, "hse06_gap_between_levels_at_gamma_ev": 6.449, "failures": [], "structure_from_the_learned_potential": {"cubic_cell_side_angstrom": 11.347, "positions_angstrom": {"Al": [[10.924, 8.662, 0.303], [5.343, 4.693, 1.418], [8.456, 3.816, 8.988], [6.014, 7.288, 1.447], [7.614, 10.924, 3.226], [10.054, 8.429, 6.931], [7.785, 7.848, 5.37], [5.696, 5.581, 5.68], [10.871, 1.086, 8.215], [9.893, 5.685, 6.812]], "O": [[10.515, 1.22, 0.457], [7.027, 5.018, 4.783], [7.172, 8.128, 0.551], [5.001, 8.197, 2.47], [4.192, 10.69, 2.957], [4.543, 5.506, 9.247], [8.583, 2.482, 5.073], [8.856, 7.074, 6.557], [8.929, 4.512, 3.226], [3.455, 0.972, 9.126], [6.187, 3.243, 1.033], [9.135, 9.512, 10.778], [0.2, 4.685, 10.608], [4.545, 1.538, 4.471], [5.627, 9.857, 6.925], [0.494, 0.532, 2.513], [3.032, 0.825, 6.548], [5.39, 1.143, 10.989], [0.125, 0.476, 5.015], [3.913, 7.992, 9.949], [1.896, 4.731, 3.897], [8.309, 2.647, 7.72], [1.199, 5.683, 1.575], [10.041, 9.338, 8.411], [2.16, 5.978, 6.164], [4.186, 8.931, 4.893], [5.064, 6.217, 0.342], [9.738, 0.668, 6.758], [9.62, 0.46, 9.524], [2.556, 5.89, 10.795], [7.605, 10.402, 8.618], [1.075, 5.0, 8.218], [9.17, 3.02, 10.341], [10.606, 9.51, 5.704], [7.178, 0.587, 6.453], [7.068, 4.729, 9.333], [1.682, 3.175, 1.683], [3.822, 1.687, 1.9], [11.183, 6.941, 7.014], [6.12, 7.403, 5.845], [8.077, 9.388, 6.232], [9.841, 4.886, 8.449], [11.258, 2.691, 8.688], [6.453, 9.869, 3.982], [2.034, 1.838, 4.201], [3.132, 3.434, 5.873], [1.851, 7.576, 8.385], [0.353, 7.318, 10.977], [5.669, 4.67, 7.096], [8.12, 7.165, 3.8], [6.622, 5.731, 2.226], [6.253, 0.921, 2.368], [4.114, 7.802, 7.332], [0.367, 10.159, 0.443], [10.839, 2.726, 3.746], [8.964, 11.206, 4.286], [10.14, 4.531, 5.596], [1.0, 0.248, 8.139], [3.756, 4.65, 2.041], [3.014, 9.978, 8.243], [5.177, 2.94, 9.009], [4.261, 5.568, 4.763], [3.418, 2.856, 10.968], [7.88, 1.216, 0.285], [8.108, 10.325, 1.728], [9.725, 8.229, 1.451], [1.798, 0.954, 0.306]], "Si": [[9.054, 10.196, 9.307], [7.125, 10.416, 7.044], [5.634, 4.47, 8.656], [4.646, 0.882, 2.994], [8.365, 1.699, 6.467], [9.269, 1.544, 10.879], [4.982, 8.544, 6.23], [1.03, 5.915, 11.322], [6.415, 1.683, 0.79], [2.66, 2.181, 0.886], [2.877, 4.91, 5.176], [4.372, 1.963, 9.982], [1.321, 6.389, 7.446], [2.594, 0.192, 8.002], [4.962, 9.377, 3.528], [9.622, 3.588, 4.404], [2.173, 4.609, 2.316], [0.517, 1.469, 3.817], [3.179, 1.901, 5.343], [8.436, 9.013, 0.911], [4.008, 6.426, 10.428], [10.153, 10.988, 5.342], [0.439, 0.322, 0.922], [7.737, 5.613, 3.492], [3.219, 8.421, 8.53], [11.292, 4.235, 9.076]]}}, "structure_relaxed_by_dft": {"cubic_cell_side_angstrom": 11.298, "positions_angstrom": {"Al": [[10.853, 8.629, 0.275], [5.31, 4.653, 1.421], [8.415, 3.828, 8.954], [5.98, 7.234, 1.44], [7.557, 10.878, 3.216], [10.016, 8.394, 6.888], [7.751, 7.838, 5.326], [5.691, 5.562, 5.649], [10.813, 1.067, 8.172], [9.855, 5.662, 6.771]], "O": [[10.49, 1.229, 0.459], [7.046, 5.01, 4.778], [7.156, 8.042, 0.539], [4.966, 8.158, 2.446], [4.144, 10.651, 2.953], [4.482, 5.455, 9.199], [8.552, 2.477, 5.03], [8.819, 7.045, 6.502], [8.918, 4.509, 3.186], [3.427, 0.989, 9.081], [6.164, 3.214, 1.027], [9.11, 9.452, 10.739], [0.191, 4.636, 10.574], [4.559, 1.551, 4.465], [5.584, 9.822, 6.892], [0.515, 0.498, 2.505], [3.028, 0.805, 6.513], [5.358, 1.102, 10.946], [0.118, 0.509, 5.013], [3.908, 7.951, 9.938], [1.869, 4.714, 3.901], [8.257, 2.671, 7.679], [1.167, 5.68, 1.584], [10.003, 9.306, 8.365], [2.184, 5.977, 6.149], [4.134, 8.871, 4.877], [5.04, 6.157, 0.343], [9.672, 0.662, 6.734], [9.582, 0.458, 9.486], [2.524, 5.857, 10.76], [7.56, 10.355, 8.594], [1.082, 4.974, 8.184], [9.12, 3.019, 10.298], [10.566, 9.466, 5.657], [7.121, 0.607, 6.431], [7.036, 4.766, 9.288], [1.653, 3.166, 1.676], [3.819, 1.704, 1.898], [11.141, 6.916, 6.976], [6.098, 7.374, 5.809], [8.045, 9.363, 6.207], [9.802, 4.875, 8.407], [11.207, 2.667, 8.634], [6.404, 9.821, 3.982], [2.051, 1.828, 4.173], [3.117, 3.426, 5.87], [1.842, 7.549, 8.374], [0.302, 7.27, 10.892], [5.636, 4.638, 7.053], [8.081, 7.165, 3.751], [6.583, 5.689, 2.226], [6.232, 0.903, 2.37], [4.114, 7.749, 7.332], [0.372, 10.109, 0.411], [10.809, 2.718, 3.691], [8.917, 11.169, 4.253], [10.126, 4.503, 5.567], [0.984, 0.223, 8.096], [3.724, 4.628, 2.045], [3.018, 9.934, 8.224], [5.211, 2.914, 8.986], [4.263, 5.535, 4.721], [3.423, 2.871, 10.921], [7.853, 1.187, 0.281], [8.029, 10.266, 1.717], [9.7, 8.199, 1.474], [1.816, 0.95, 0.296]], "Si": [[9.014, 10.149, 9.273], [7.081, 10.384, 7.018], [5.609, 4.454, 8.617], [4.625, 0.885, 2.991], [8.315, 1.712, 6.432], [9.239, 1.544, 10.837], [4.949, 8.498, 6.209], [0.995, 5.886, 11.278], [6.389, 1.651, 0.788], [2.655, 2.191, 0.882], [2.875, 4.896, 5.16], [4.363, 1.954, 9.941], [1.324, 6.369, 7.422], [2.579, 0.185, 7.966], [4.912, 9.33, 3.517], [9.601, 3.577, 4.363], [2.139, 4.6, 2.318], [0.533, 1.461, 3.789], [3.183, 1.897, 5.328], [8.397, 8.951, 0.924], [3.978, 6.376, 10.393], [10.103, 10.947, 5.311], [0.458, 0.314, 0.909], [7.723, 5.602, 3.463], [3.216, 8.381, 8.522], [11.244, 4.208, 9.035]]}}, "run_times": ["melt and quench on the learned potential PET-MAD-S 1.6, 6 runs (98 to 103 atoms): 2,923 to 7,748 s each on 4 vCPUs (AMD EPYC, Intel Xeon).", "r²SCAN+rVV10 relaxation in VASP, 6 runs (98 to 103 atoms): 267 to 566 s each on 16 vCPUs (AMD EPYC, Intel Xeon).", "r²SCAN response to a field in VASP, 4 runs (98 to 103 atoms): 607 to 1,367 s each on 16 vCPUs (AMD EPYC, Intel Xeon).", "r²SCAN+rVV10 force constants in VASP, 4 runs (98 to 103 atoms): 367 to 685 s each on 16 vCPUs (AMD EPYC, Intel Xeon).", "r²SCAN+rVV10 elastic constants in VASP, 6 runs (98 to 103 atoms): 720 to 967 s each on 16 vCPUs (AMD EPYC, Intel Xeon).", "HSE06 levels in VASP, 4 runs (98 to 103 atoms): 103 to 163 s each on 16 vCPUs (AMD EPYC, Intel Xeon).", "r²SCAN optical spectrum in VASP, 4 runs (98 to 103 atoms): 388 to 460 s each on 16 vCPUs (Intel Xeon).", "r²SCAN response to a field in VASP (again, by damped steps, as the Born charges had missed their sum rule), 3 runs (98 to 103 atoms): 892 to 2,773 s each on 16 vCPUs (AMD EPYC, Intel Xeon)."]}